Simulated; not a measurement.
{"formula": "Sr2YSbO6", "space_group": "P2_1/c", "property": "point defect", "of": {"defect": "Mg on Y's site"}, "method": {"name": "r²SCAN supercell at one k-point, searched from several starting structures in PBEsol, relaxed in VASP, given its energies by single points in our DFT code, corrected for its size, and set against HSE06's band edges", "program": "VASP 6.6.1 for the supercells' structures, with our DFT code for their energies, our DFT code for the band edges and the permittivity, and pydefect 0.10.1 for the correction", "known_error": "Twenty-four acceptors' levels were 0.26 eV from measured ones on average, and mostly too deep, and localised holes were up to 0.8 eV too deep; formation energies were 0.5 eV off for Schottky and Frenkel pairs, nearly all in halides, and a like calculation of neutral oxygen vacancies was 0.8 eV off. All those tests but the oxygen vacancies' had VASP's energies for the supercells, and not our DFT code's. The cells weren't relaxed again in our DFT code, which would usually change the energies only slightly. A capture's relaxation and emission peak are more sensitive to that."}, "notes": ["Charges from +3 to −1 were calculated, in a supercell of 80 atoms whose images lie 11.6 Å apart. There, at one mean-value k-point, away from Γ, VASP relaxed 17 defect structures with PBEsol, and then, with r²SCAN, the best at each charge that the defect held. A relaxation stops, often at its first step in the second functional, once it is predicted to gain under 4 meV more in the first or 8 meV in the second, and that gain is counted. One that runs out of steps may have up to 50 meV left. The size correction (after Kumagai and Oba) uses a static permittivity of 15.4 to 17.5 by axis.", "The remaining notes are on the crystal's structure and ground state.", "The gap in r²SCAN is typically 20 to 30% too narrow, by our tests."], "caution": "Some of these results are doubtful; see the notes after them.", "values": {"host_band_gap_eV": 5.77, "stable_charges": null, "transition_levels": [{"charges": "+2/+1", "above_valence_band_eV": null, "below_conduction_band_eV": null}, {"charges": "+1/0", "above_valence_band_eV": null, "below_conduction_band_eV": null}, {"charges": "0/-1", "above_valence_band_eV": 1.12, "below_conduction_band_eV": 4.65, "kind": "hole localised at the defect"}], "formation_energy_with_fermi_level_at_valence_band_top_eV": {"+2": -0.46, "+1": null, "0": 1.19, "-1": 2.31}, "formation_energy_with_fermi_level_in_mid_gap_eV": -0.57, "growth_for_these_energies": {"favours_the_defect": "most", "chemical_potentials_from_elements_at_0_K_eV": {"Mg": -4.85, "Y": -8.68}, "in_equilibrium_with": ["O₂ gas at 1000 K and 1 bar", "solid Sr₆Sb₂O₁₁ (structure by analogy)", "solid MgO from the Materials Project", "solid Sr₃MgSb₂O₉ from Alexandria"]}, "unpaired_electrons": {"+2": 1, "+1": 0, "0": 1, "-1": 0}, "capture_of_a_carrier": {"charge_before": 0, "captures": "electron", "zero_phonon_line_eV": 4.65, "relaxation_energy_eV": 1.2, "mean_phonon_energy_meV": 54, "huang_rhys_factor": 22.3, "classical_barrier_to_nonradiative_capture_eV": 2.48, "emission_peak_if_radiative_eV": 3.45, "emission_width_at_300_K_eV": 0.68}}, "structure": {"cell": {"a": 5.814, "b": 5.865, "c": 10.07, "beta": 125.03}, "sites": [["Sr", "4e", 0.2583, 0.0328, 0.7505], ["Y", "2a", 0, 0, 0], ["Sb", "2d", 0.5, 0, 0.5], ["O", "4e", 0.1893, 0.0201, 0.2651], ["O", "4e", 0.2683, 0.7008, 0.039], ["O", "4e", 0.3438, 0.228, 0.0414]], "relaxed_in": "r²SCAN", "starting_structure": "a calculated one from the Materials Project"}, "ground_state": {"method": "r²SCAN", "program": "our DFT code", "energy_above_hull_meV_per_atom": 0, "magnetic_order": "none"}, "notes_on_the_results": {"notes": ["Aligned by the mean electrostatic potential, HSE06's valence-band top lies 0.80 eV below r²SCAN's, and its conduction-band bottom 0.23 eV above r²SCAN's, whose gap is 4.74 eV with the supercell's settings. These values leave out spin–orbit coupling, which hardly changes the ground state's gap. Unless it is said below, a deep level stays put while those edges move, so its depth changes by that edge's shift.", "The formation energies and levels are from single points in our DFT code with r²SCAN, at the same k-point, on the structures that VASP relaxed: the perfect cell's and the defect's at charges of +3, +2, +1, 0 and −1, and also as the trapped hole distorts it. The elements' energies are our DFT code's too, as the chemical potentials are. The structures, the spins, the orbitals that decide which states count and the relaxation that follows a capture are VASP's. So are r²SCAN's own gap and band edges above, and the energy by which the perfect crystal traps a carrier, which therefore compares only roughly with the energies here.", "The charges' crossing (+2/−1) lies 0.92 eV above the valence-band top. At the level (0/−1) the hole is localised on a single O (one with 1 Mg, 1 Sb and 4 Sr neighbours). Its energy is taken from the orbital that it empties, in the distorted cell with that orbital filled, since r²SCAN would spread it out, and moves with the valence-band top from r²SCAN to HSE06.", "At a charge of −1, it has 6 O at 2.17 Å, where Y had 6 O at 2.23 Å. At a charge of +2, with one unpaired electron and 70% of the atoms' spin on two O, it has 6 O at 1.92 to 2.38 Å, where Y had 6 O at 2.23 Å, and lies 0.4 Å off the site, and one O atom has moved 1.6 Å off its site, and two O have formed a bond of 1.44 Å. At a charge of 0 the defect has the localised hole. 70% of its orbital is on one O, with 14% on another O nearby. The first O's bond to Sb, of 2.00 Å, lengthens by 0.09 Å, its bond to Mg, of 2.16 Å, lengthens by 0.10 Å, and its 4 bonds to Sr, of 2.51 to 3.15 Å, change by between −0.01 and +0.16 Å. Farther out, one O at 2.81 Å moves most, by 0.20 Å inwards.", "At a charge of 0 the defect can capture an electron from the conduction-band bottom, which frees 4.65 eV. The atoms then move, by 2.7 amu^½ Å in mass-weighted distance, and give 1.20 eV to phonons, so the emission peaks at 3.45 eV. Of that relaxation, 0.38 eV is the correction for the cell's size, mostly for the ions' polarisation beyond it. The motion and its forces are only those within the cell. By the forces that set off that motion, the phonons' mean energy is 54 meV, and so the Huang–Rhys factor is 22. That makes the band 0.60 eV wide at half its height in the cold, and 0.68 eV at 300 K. The two states' parabolas cross 2.5 eV up, which is the classical barrier to capture without light. Any error in HSE06's gap passes into these energies. Stiff modes rule the phonons' mean energy, so the Huang–Rhys factor is a lower bound. The electron is taken from its band's edge, though by this method it first traps itself in this crystal, by 0.75 eV, which would lower the zero-phonon line by as much. In our tests in GaN, this method's emission peaks were 0.15 to 0.9 eV too low.", "The closed shell at a charge of +1 came out unstable beside a stable open one, from whose structure it wasn't started. So a lower form or spin of it may have been missed, and its energy and levels aren't settled. By this method a hole also traps itself in the perfect crystal, by 0.66 eV, so no more than the rest of its depth binds it to the defect.", "These numbers aren't settled, and are only for information. The charges that came out stable are +2, 0 and −1. With the Fermi level at the valence-band top, the formation energy came out at 0.48 eV at a charge of +1. Counted from the valence-band top, the runs put the level (+2/0) at 0.82 eV.", "O₂ is taken as no richer than at 1000 K and 1 bar, and all else is at 0 K. With the Fermi level less than 0.23 eV above the valence-band top, or less than 3.46 eV below the conduction-band bottom, its energy is below zero, so it would form until it had pushed the Fermi level back.", "Its structure at a charge of +1 isn't described here, and may differ by bonds that are broken or made. Only the nearest neighbours are listed, so longer bonds may be left out. HSE06 often makes so wide a gap too narrow, by a few tenths of an eV or, in the widest, by over 2 eV, so levels may lie further from one edge or both than is given, and one just inside the true gap may be missed. The edges' error also passes into the formation energies of charged states, and of those with a shallow or localised carrier.", "The remaining notes are on the crystal's structure and ground state.", "Learned potentials relaxed some other structures of this formula and put them higher, and DFT didn't calculate them, so one may still be lower."]}, "run_times": {"this_property": ["Our DFT code, r²SCAN single point (20 atoms, 36 k-points): 12 s on 4 vCPUs (AMD EPYC).", "Our DFT code, HSE06 single point with band energies (20 atoms, 24 k-points, bands at 4 k-points): 97 s on 16 vCPUs (AMD EPYC).", "Our DFT code, r²SCAN single point with band energies (20 atoms, 64 k-points, bands at 4 k-points): 16 s on 4 vCPUs (AMD EPYC).", "Our DFT code, r²SCAN DFPT Γ-point phonons, permittivity and Born charges with their ground state (20 atoms, 36 k-points, further k-points of its own for the field's response): 40 s on 16 vCPUs (AMD EPYC).", "pydefect, finite-size charge corrections, 23 runs: 2 to 4 s each on 4 vCPUs, summing to 66 s.", "Our DFT code, r²SCAN single point, 7 runs (80 atoms, 1 k-point): from 13 s to 2.6 min (spin-polarised, charged cell) on 4 vCPUs (Intel Xeon), summing to 7.8 min.", "Our DFT code, r²SCAN single point with band energies (20 atoms, 64 k-points, bands at 14 k-points): 27 s on 4 vCPUs (Intel Xeon).", "Its runs, timed or not, include those on the perfect crystal, and any on an element, but not those behind its hull of competing phases."]}}